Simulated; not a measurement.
{"formula": "Y2MgNi4Sn3", "space_group": "P-4m2", "property": "optical response and colour of a metal", "method": {"name": "r²SCAN", "program": "dft", "known_error": "In our tests on 21 metals, its reflectance near 633 nm missed the measured one by 4 percentage points in the median, but by 19 to 28 in copper, TiN and AuAl₂, and in an earlier test by 38 in VN."}, "notes": ["The spectrum is that of independent particles, without local fields or spin–orbit coupling. The free electrons' damping isn't calculated, but taken as 0.1 eV. The transitions between bands are smeared by 0.1 eV, and their lifetimes, which would smooth peaks and dips, are left out.", "A reflectance is a flat surface's at normal incidence, and the colour is that of its mirror reflection in daylight. They and ε are means over polarisations. The film is free-standing and has that mean ε, and the sunlight is AM1.5G. The sphere is far smaller than the wavelength, and a value for a range is a mean over photon energy. The dip is the lowest clear local minimum from 390 to 750 nm, and its place is only rough.", "The lowest plasmon is taken as the first energy at which ε₁ rises through zero with an ε₂ under 2, or under 5 if that zero is sharp. The strongest peak of energy loss can lie far higher. Over 8 eV ε₁ often grazes zero, so the plasmon can be many eV wide, and another zero could have counted. Its energy hasn't been tested against measurement."], "values": {"unscreened_plasma_energy_of_free_electrons_eV": 3.97, "least_unscreened_plasma_energy_over_polarisations_eV": 3.32, "polarisation_of_plasmon_and_onset": "across c", "lowest_plasmon_eV": 14.46, "interband_onset_eV": null, "reflectance_percent": {"450 nm": 38, "550 nm": 44, "633 nm": 55, "650 nm": 57}, "permittivity_at_633_nm": {"ε1": -4.9, "ε2": 11}, "dip_in_reflectance": {"wavelength_nm": 480, "reflectance_percent": 36}, "interband_ε2": {"0.5 eV": 91, "0.75 eV": 37, "1 eV": 19, "1.25 eV": 16, "1.5 eV": 16, "2 eV": 11, "3 eV": 10, "5 eV": 8.4}, "plasmonic_quality_−ε1/ε2_at_633_nm": 0.43, "colour_CIELAB": {"L*": 73, "a*": 8, "b*": 9, "C*": 12}, "sunlight_absorbed_by_an_opaque_piece_percent": 42, "daylight_through_a_10_nm_film_percent": 43, "width_of_hyperbolic_range_eV": 0.0, "absorption_of_a_small_sphere_in_water_um2_per_um3": {"400 to 700 nm": 22, "700 to 1350 nm": 7.2}, "mean_interband_ε2_from_800_to_2500_nm": 29}, "structure": {"cell": {"a": 4.302, "c": 10.18}, "sites": [["Y", "2g", 0, 0.5, 0.2619], ["Mg", "1a", 0, 0, 0], ["Ni", "1c", 0.5, 0.5, 0.5], ["Ni", "1d", 0, 0, 0.5], ["Ni", "2g", 0, 0.5, 0.8673], ["Sn", "1b", 0.5, 0.5, 0], ["Sn", "2g", 0, 0.5, 0.6281]], "relaxed_in": "r²SCAN", "starting_structure": "a calculated one from the Alexandria database"}, "ground_state": {"method": "r²SCAN", "program": "dft", "energy_above_hull_meV_per_atom": 65, "magnetic_order": "none"}, "notes_on_the_results": {"notes": ["The free electrons' plasma energy is 3.97 eV (4.3 across c and 3.3 along c). The plasmon is given for light polarised across c, where the crystal conducts best. That polarisation's ε₁ first rises through zero at 1.50 eV, but with an ε₂ of 17 that is too damped to count as a plasmon. The lowest zero that is sharp, or has little loss, is the plasmon at 14.46 eV.", "Up to 8 eV, the mean ε₂ of the transitions between bands has a local peak of 11 at 3.3 eV. For light polarised across c, the ε₂ of the transitions between bands is already over 1 at 0.3 eV, the lowest energy that is looked at, so no onset is given. A clear window, in which it stays under 1 just above the plasmon, is looked for only where the plasmon lies under 5 eV.", "At 633 nm, depending on the polarisation, it reflects 55% across c and 57% along c, a contrast of 2 points.", "Between 0.5 and 5 eV, a small sphere of it in water absorbs with its most prominent peak at 2.32 eV, where its cross-section for each volume is 27 μm² per μm³ and ε is −2.3 + 7.6i for the polarisation that absorbs most. By 5 eV that cross-section has risen further, to 53. The sphere's plasmon needs ε₁ near −3.5 and a small ε₂.", "From 3.61 eV to 4.80 eV, ε₁ is negative for one polarisation and positive for another, and that is the widest of several such stretches. But to count as hyperbolic it has to be larger in size than ε₂ in both, and no such range is 0.05 eV wide. Within that stretch it comes nearest at 4.56 eV, where ε is 0.83 + 8.3i across c and −1.2 + 7.5i along c."]}, "run_times": {"this_property": ["r²SCAN single point with independent-particle optics (10 atoms, 294 k-points, 147-point k-mesh for the optics, 162 bands, k·p interpolation between the k-points): 1.7 min on 4 vCPUs (AMD EPYC)."]}}